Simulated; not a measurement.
{"formula": "PuH3", "space_group": "P6_3/mmc", "property": "altermagnetism and spin splitting", "method": {"name": "r²SCAN", "program": "dft", "known_error": "Its classing of a given order agreed with a second analysis for all 137 antiferromagnets in our tests, so it is as sure as the calculated order and structure."}, "notes": ["The values leave out spin–orbit coupling.", "The remaining notes are on the crystal's structure and ground state.", "A partly filled 5f shell has several states in r²SCAN, and a calculation can end in one that is up to 0.1 eV per atom above the lowest, with another gap and another ranking of the magnetic orders.", "The moments on plutonium are the spins alone, without the orbital moment, which opposes the spin and is usually as large or larger. The real moments on plutonium, and their order, may be quite different, or they may vanish. With five 5f electrons plutonium's real moment is about 1 μB at most, and with six it is zero, so a larger spin here doesn't mean a larger real moment.", "r²SCAN puts the filled 5f levels of plutonium too high and the empty ones too low, so the real gap may be much wider than r²SCAN's.", "With spin–orbit coupling a gap in r²SCAN is usually too narrow, so it needn't be nearer the real one than the gap without.", "r²SCAN can choose the wrong magnetic order, or give one to a crystal that really has none."], "structure": {"cell": {"a": 3.752, "c": 6.714}, "sites": [["Pu", "2c", "1/3", "2/3", 0.25], ["H", "2b", 0, 0, 0.25], ["H", "4f", "1/3", "2/3", 0.5922]], "relaxed_in": "r²SCAN", "starting_structure": "a calculated one from the Materials Project"}, "values": {"is_altermagnet": false, "largest_spin_moment_within_a_sphere_μB": 4.12}, "ground_state": {"method": "r²SCAN", "program": "dft", "energy_above_hull_meV_per_atom": 0, "magnetic_order": "antiferromagnetic"}, "notes_on_the_results": {"notes": ["In the calculated order, spins are parallel out to 3.75 Å, and opposed in all of the Pu–Pu pairs at 4.00 Å and in all at 5.48 Å. The real crystal's pattern can be another.", "It isn't an altermagnet, since an inversion takes one spin's atoms to the other's, which makes the two spins' bands the same at every k-point. None of the orders that were searched is one."]}}